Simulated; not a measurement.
{"formula": "MnI2", "space_group": "P-3m1", "property": "relaxed structure and ground state", "method": {"name": "B3LYP", "program": "dft", "in_general": "The crystal is relaxed with density functional theory in a plane-wave PAW code, using B3LYP, a hybrid functional that was fitted to molecules, with a fifth of exact exchange, with spin. DFT starts from a learned potential's guess (PET-MAD or PET-OMat) where that lies near the starting structure, and from the starting structure too where the guess goes far. A few collinear magnetic orders are tried wherever a moment survives, and the relaxation keeps the starting symmetry unless such an order lowers it. All this is at 0 K, for perfectly ordered crystals, without zero-point energy, spin–orbit coupling, a Hubbard U or long-range dispersion forces. Here r²SCAN relaxes each crystal first and searches its magnetic orders. B3LYP then relaxes it again on a coarser k-mesh, and its energy is corrected to the usual mesh by the change that r²SCAN shows between the two. In HSE06, where we tested it, that leaves an error of about 2 meV per atom in an insulator, and up to 20 in a metal. Where both functionals give a crystal no moments and a gap of over 0.15 eV, and r²SCAN shows that the coarser mesh displaces its structure, that is corrected in the same way.", "caveats": ["Spin–orbit coupling, which is left out, may narrow this gap. In our tests on 207 iodides, pooled over methods from PBE and r²SCAN to hybrids and G₀W₀, it took 0.2 eV off the gap in the median, and up to 0.5."]}, "caution": "Some of these results are doubtful; see the notes after them.", "values": {"volume_Å3_per_atom": 59.52, "density_g_per_cm3": 2.87, "formation_energy_eV_per_atom": -0.937, "band_gap_eV": 3.92, "least_direct_gap_eV": 3.94, "magnetic_order": "antiferromagnetic", "net_spin_moment_μB_per_formula_unit": 0.0, "largest_atomic_spin_moment_μB": 4.6}, "structure": {"cell": {"a": 4.265, "c": 11.334}, "sites": [["Mn", "1a", 0, 0, 0], ["I", "2d", "1/3", "2/3", 0.1462]], "relaxed_in": "B3LYP", "starting_structure": "a calculated one from the Materials Project", "before_relaxation": {"space_group": "P-3m1", "cell": {"a": 4.169, "c": 7.146}, "sites": [["Mn", "1a", 0, 0, 0], ["I", "2d", "1/3", "2/3", 0.2309]]}}, "notes_on_the_results": {"notes": ["Relaxed MnI₂: space group P-3m1, 3 atoms in the primitive cell, 59.52 Å³ per atom, 2.87 g/cm³", "Neighbours: Mn has 6 I at 2.97 Å [MnI₆ octahedron]. I has 3 Mn at 2.97 Å.", "The strongest bonds, judged by their lengths, form layers.", "Formation energy: −0.937 eV per atom, from antiferromagnetic δ-Mn (space group Im-3m, not its usual form) and solid I₂ (space group Cmce).", "Magnetism: antiferromagnetic, with no net moment. Spins are opposed in 2/3 of the Mn–Mn pairs at 4.27 Å. The moments within atomic spheres, whose radii are about 0.4 of each atom's shortest bond and so grow with it, are Mn ±4.60 μB. r²SCAN searched the magnetic orders from six collinear starts, and its best with opposed spins was then relaxed in B3LYP, as were parallel spins. In B3LYP it lies 3.5 meV per Mn below them, give or take 12 on these k-meshes, which is too little to rank them. So that difference isn't given as the energy between orders. In r²SCAN itself, the best order with opposed spins lies 2.4 meV per Mn below parallel spins.", "r²SCAN had relaxed the crystal to 35.53 Å³ per atom.", "Band gap (B3LYP): 3.92 eV, indirect. The least direct gap is 3.94 eV. That is in the zone of the magnetic cell, which is 4 times as large as the crystal's primitive cell and folds its bands. Spin–orbit coupling, which is left out, may narrow this gap. In our tests on 207 iodides, pooled over methods from PBE and r²SCAN to hybrids and G₀W₀, it took 0.2 eV off the gap in the median, and up to 0.5. On this structure r²SCAN's gap is 2.71 eV, and its least direct gap is 2.72 eV."], "on_the_method": {"caveats": ["Its layers, chains or molecules are all but unbound in this functional, so its volume probably depends on where the relaxation stopped."]}}, "run_times": {"this_calculation": ["r²SCAN single point, 13 runs (spin-polarised): from 3 s (3 atoms, 75 k-points, light settings) to 12 s (12 atoms, 9 k-points, cell with vacuum) on 4 vCPUs, summing to 84 s.", "r²SCAN single point (12 atoms, 60 k-points, spin-polarised): 7 s on 16 vCPUs (AMD EPYC).", "r²SCAN relaxation, 3 runs (3 atoms, spin-polarised): from 10 s (144 k-points, 7 steps) to 14 s (450 k-points, 3 steps) on 4 vCPUs, summing to 34 s.", "r²SCAN relaxation, 2 runs (spin-polarised): 8 s (6 atoms, 288 k-points, 6 steps) and 23 s (12 atoms, 144 k-points, 4 steps) on 16 vCPUs (Intel Xeon).", "B3LYP single point (12 atoms, 48 k-points, spin-polarised): 38 s on 32 vCPUs (AMD EPYC).", "B3LYP single point (3 atoms, 192 k-points, spin-polarised): 28 s on 16 vCPUs (AMD EPYC).", "PBEsol+U single point, 2 runs (spin-polarised): 3 s (3 atoms, 36 k-points) and 4 s (12 atoms, 6 k-points) on 4 vCPUs (AMD EPYC).", "B3LYP single point (12 atoms, 48 k-points, spin-polarised): 6.5 min on 32 vCPUs (Intel Xeon).", "B3LYP single point (3 atoms, 192 k-points, spin-polarised): 51 s on 16 vCPUs (Intel Xeon).", "B3LYP relaxation (12 atoms, 48 k-points, spin-polarised, 18 steps): 14 min on 32 vCPUs (Intel Xeon).", "B3LYP relaxation, 3 runs (spin-polarised): from 14 s (3 atoms, 36 k-points, 2 steps) to 6.1 min (3 atoms, 192 k-points, 21 steps) on 16 vCPUs, summing to 7.0 min.", "r²SCAN single point with band energies, 2 runs (12 atoms, 60 k-points, spin-polarised): 14 s (bands at 23 k-points) and 20 s (bands at 60 k-points) on 16 vCPUs (AMD EPYC).", "B3LYP single point with band energies (12 atoms, 15 k-points, bands at 6 k-points, spin-polarised, cell with vacuum): 66 s on 32 vCPUs (Intel Xeon).", "Together these used 14 vCPU-hours."]}}